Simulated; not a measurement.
{"formula": "Ti3TaN4", "space_group": "Pm-3m", "property": "Raman spectrum", "method": {"name": "harmonic modes at Γ, from force constants by perturbation theory in r²SCAN", "program": "The DFT code, with our own scripts for the modes and their symmetries", "known_error": "In our tests on 8 metals, half of 23 measured Raman lines were met within 2.1%, but three were 13 to 15% off."}, "notes": ["The k-points can move a metal's low modes far: in our tests a denser mesh raised one by half in one metal, and made a large imaginary one real in another.", "The values leave out spin–orbit coupling."], "values": {"lines_allowed_by_symmetry": 0, "strongest_line_cm-1": null, "strongest_line_percent_of_area": null, "strongest_line_efficiency_1e-9_per_cm_per_sr": 0, "total_efficiency_1e-9_per_cm_per_sr": 0, "lines": [], "optical_modes_by_where_symmetry_allows_them": {"infrared": "5T1u", "neither Raman nor infrared": "2T2u"}}, "structure": {"cell": {"a": 4.28}, "sites": [["Ti", "3c", 0, 0.5, 0.5], ["Ta", "1a", 0, 0, 0], ["N", "1b", 0.5, 0.5, 0.5], ["N", "3d", 0.5, 0, 0]], "relaxed_in": "r²SCAN", "starting_structure": "an ordered model of a disordered alloy, made by putting other elements into a structure from the Materials Project or the Crystallography Open Database and relaxing it with the learned potential PET-OMat"}, "ground_state": {"method": "r²SCAN", "program": "dft", "energy_above_hull_meV_per_atom": 64, "magnetic_order": "none"}, "notes_on_the_results": {"notes": ["There is no first-order Raman line. Weaker scattering by pairs of phonons isn't calculated.", "A separate calculation of its harmonic spectrum, by frozen waves, found no imaginary mode at its own wavevectors."]}, "run_times": {"this_property": ["r²SCAN DFPT Γ-point phonons with their ground state (8 atoms, 1,024 k-points): 1.8 min on 16 vCPUs (AMD EPYC)."]}}